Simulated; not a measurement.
{"formula": "ScTiAs", "space_group": "I4/mmm", "property": "altermagnetism and spin splitting", "method": {"name": "r²SCAN", "program": "dft", "known_error": "Its classing of a given order agreed with a second analysis for all 137 antiferromagnets in our tests, so it is as sure as the calculated order and structure."}, "notes": ["In the calculated order, spins are opposed in half of the Ti–Ti pairs at 2.70 Å and in half at 3.82 Å. The real crystal's pattern can be another.", "The remaining notes are on the crystal's structure and ground state.", "r²SCAN can give a metal moments that are too large, or that the real one lacks, and can choose the wrong order."], "caution": "The crystal's structure or ground state is in some doubt; see the notes after the results.", "values": {"is_altermagnet": false, "largest_spin_moment_within_a_sphere_μB": 0.61}, "structure": {"cell": {"a": 3.818, "c": 14.729}, "sites": [["Sc", "4e", 0, 0, 0.1768], ["Ti", "4c", 0, 0.5, 0], ["As", "4e", 0, 0, 0.367]], "relaxed_in": "r²SCAN", "starting_structure": "a calculated one from the Open Quantum Materials Database"}, "ground_state": {"method": "r²SCAN", "program": "dft", "energy_above_hull_meV_per_atom": 11, "magnetic_order": "antiferromagnetic"}, "notes_on_the_results": {"notes": ["It isn't an altermagnet, since a translation takes one spin's atoms to the other's, which makes the two spins' bands the same at every k-point. None of the orders that were searched is one.", "The remaining notes are on the crystal's structure and ground state.", "The crystal lies 11 meV per atom above another structure of this formula, one from Alexandria in space group P4/nmm.", "In its magnetic order, a distortion shifts atoms by up to 0.03 Å, which is averaged out in the structure that is given."]}}